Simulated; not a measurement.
{"formula": "Mn3Sn(PO4)6", "space_group": "P1", "property": "relaxed structure and formation energy", "method": {"name": "r²SCAN+U (U = 1.7 eV on Mn)", "program": "dft", "known_error": "On oxides and halides with a U in our tests, it missed measured formation enthalpies by 0.03 eV per atom and volumes by 1% on average. Its competing phases and elements may have used any of our builds. Put on one zero, their energies agreed within 0.13 meV per atom in nine of ten, but about one magnetic run in fifty ended in another state."}, "notes": ["The values with spin–orbit coupling rest on a further run, with no atom moved and the spins started along c. All the others leave it out.", "The hull is built from a list of measured and predicted phases of these elements, in the same method. Most of those were relaxed by a learned potential and then loosely by DFT, which in a few left the potential's cell as it was.", "The energies of the metals with a U, and of O₂, F₂ and Cl₂, each have a shift that is fitted to measured formation enthalpies.", "A label such as Mn1 counts that element's sites, in the structure's order.", "The formation energy is relative to Mn's fitted energy, grey Sn, black P (measured enthalpies usually start from red P or else from white P, which lies higher) and O₂'s fitted energy.", "Its gap is called direct or indirect in the zone of the magnetic cell, which is twice as large as the crystal's primitive cell and folds its bands.", "In our tests on oxides, the gap in r²SCAN with a U missed measured ones by 0.5 eV on average, and was about as often too wide as too narrow.", "r²SCAN+U can choose the wrong magnetic order, or give one to a crystal that really has none."], "caution": "Some of these results are doubtful; see the notes after them.", "structure": {"cell": {"a": 8.186, "b": 8.209, "c": 8.637, "alpha": 61.69, "beta": 89.78, "gamma": 60.17}, "sites": [["Mn", "1a", 0, 0, 0], ["Mn", "1a", 0.2105, 0.577, 0.6297], ["Mn", "1a", 0.7126, 0.5916, 0.1074], ["Sn", "1a", 0.499, 0.018, 0.4697], ["P", "1a", 0.0955, 0.0883, 0.2974], ["P", "1a", 0.3173, 0.0859, 0.8084], ["P", "1a", 0.3974, 0.518, 0.3008], ["P", "1a", 0.6014, 0.503, 0.8111], ["P", "1a", 0.8303, 0.7826, 0.3029], ["P", "1a", 0.8966, 0.7922, 0.8056], ["O", "1a", 0.1029, 0.6681, 0.7878], ["O", "1a", 0.1143, 0.0637, 0.1301], ["O", "1a", 0.1531, 0.8698, 0.4726], ["O", "1a", 0.1675, 0.0214, 0.8473], ["O", "1a", 0.2029, 0.6993, 0.139], ["O", "1a", 0.2309, 0.1589, 0.3113], ["O", "1a", 0.2427, 0.3028, 0.7987], ["O", "1a", 0.3434, 0.1123, 0.6268], ["O", "1a", 0.36, 0.4883, 0.4824], ["O", "1a", 0.4576, 0.4433, 0.7907], ["O", "1a", 0.4735, 0.3077, 0.3016], ["O", "1a", 0.5144, 0.9013, 0.9676], ["O", "1a", 0.5446, 0.5864, 0.265], ["O", "1a", 0.5571, 0.7098, 0.635], ["O", "1a", 0.5862, 0.5347, 0.9748], ["O", "1a", 0.621, 0.9047, 0.3115], ["O", "1a", 0.7434, 0.9384, 0.6188], ["O", "1a", 0.8132, 0.3119, 0.8502], ["O", "1a", 0.8517, 0.9687, 0.1577], ["O", "1a", 0.8601, 0.6176, 0.2502], ["O", "1a", 0.8662, 0.6125, 0.9488], ["O", "1a", 0.8772, 0.9496, 0.8629], ["O", "1a", 0.8811, 0.2727, 0.2607], ["O", "1a", 0.9814, 0.6494, 0.4913]], "relaxed_in": "r²SCAN+U (U = 1.7 eV on Mn)", "before_relaxation": {"source": "a calculated one from the Materials Project", "space_group": "R3", "cell": {"a": 8.566, "c": 21.193}, "sites": [["Mn", "3a", 0, 0, 0], ["Mn", "3a", 0, 0, 0.2165], ["Mn", "3a", 0, 0, 0.4999], ["Sn", "3a", 0, 0, 0.7203], ["P", "9b", 0.0012, 0.7093, 0.607], ["P", "9b", 0.0079, 0.2859, 0.1095], ["O", "9b", 0.0144, 0.831, 0.2721], ["O", "9b", 0.0182, 0.1967, 0.0479], ["O", "9b", 0.0199, 0.8202, 0.5479], ["O", "9b", 0.0264, 0.1999, 0.7785], ["O", "9b", 0.1437, 0.6856, 0.3348], ["O", "9b", 0.151, 0.4807, 0.8364], ["O", "9b", 0.1697, 0.6863, 0.6072], ["O", "9b", 0.1788, 0.4749, 0.109]]}}, "values": {"formation_energy_eV_per_atom": -2.09, "energy_above_hull_meV_per_atom": 87, "band_gap_eV": 0.16, "gap_is_direct": false, "least_direct_gap_eV": 0.19, "density_g_per_cm3": 3.36, "volume_Å3_per_atom": 12.42, "magnetic_order": "antiferromagnetic", "kind_of_order_is_decided_in_this_method": false, "net_moment_μB_per_formula_unit": 0.0, "formation_energy_with_spin_orbit_eV_per_atom": -2.089, "band_gap_with_spin_orbit_eV": 0.16, "dimensions_of_bonding": 3, "is_polar": true, "nearest_neighbours_Å": {"P–O": 1.51, "Mn–O": 1.83, "Sn–O": 2.0}, "neighbours": {"Mn1 and Mn2": "6 O at 1.83 to 1.91 Å [MnO₆ octahedron, angles 84 to 99°]", "Mn3": "6 O at 1.86 to 1.93 Å [MnO₆ octahedron, angles 83 to 94°]", "Sn": "6 O (2 at 2.00, 3 at 2.01 and 1 at 2.02 Å) [SnO₆ octahedron, angles 83 to 98°]", "P1, P2, P3, P4, P5 and P6": "4 O at 1.51 to 1.55 Å", "O1, O2, O3, O4, O5, O7, O9, O10, O12, O13, O15, O18, O19, O20, O21, O22, O23 and O24": "1 P at 1.52 to 1.55 Å and 1 Mn at 1.83 to 1.93 Å (P–O–Mn 136 to 160°)", "O6, O8, O11, O14, O16 and O17": "1 P at 1.51 to 1.52 Å and 1 Sn at 2.00 to 2.02 Å (P–O–Sn 134 to 158°)"}, "lowest_mixture_of_other_formulas": [{"formula": "MnPO4", "space_group": "P2_1/c", "share_of_atoms": 0.353, "formation_energy_eV_per_atom": -2.34, "structure_is_by_analogy": true}, {"formula": "SnP2O7", "space_group": "P-1", "share_of_atoms": 0.294, "formation_energy_eV_per_atom": -2.341, "structure_is_from": "the Materials Project"}, {"formula": "MnP2O7", "space_group": "P-1", "share_of_atoms": 0.294, "formation_energy_eV_per_atom": -2.249, "structure_is_from": "the Materials Project"}, {"formula": "O2", "share_of_atoms": 0.059}], "energy_above_that_mixture_meV_per_atom": 87}, "notes_on_the_results": {"notes": ["DFT reaches this structure both by itself and after a learned potential has taken the relaxation's first steps. No distortion of lower symmetry was looked for, except any that an order of spins or orbitals brings, so the crystal may be unstable against one.", "The crystal's relaxation began in space group R3 with 34 atoms in the primitive cell, and didn't keep that symmetry.", "Through its 6 O, each Mn shares corners with 6 P. Through its 6 O, Sn shares corners with 6 P. Through its 4 O, each P shares corners with 3 Mn and 1 Sn.", "No other structure of this formula was found to lie lower.", "The magnetic order is undecided, since the lowest states are too close to rank with confidence.", "Against the structure on which the magnetic orders were first compared, the lowest one's relaxation shifts atoms by up to 0.20 Å.", "The magnetic order is in doubt, since the runs that ranked the orders may have filled the orbitals differently.", "Occupations of the d shells' natural orbitals, out of 1 for each spin, with U = 1.7 eV on Mn: Mn2, majority 0.99 × 3, 0.45, 0.44 and minority 0.30, 0.29, 0.14 × 2, 0.13; Mn1, majority 0.99 × 3, 0.44, 0.42 and minority 0.31 × 2, 0.15, 0.14, 0.13; Mn3, majority 0.99 × 3, 0.46, 0.44 and minority 0.31, 0.30, 0.14, 0.13, 0.12.", "The electrons with a U may settle in several states, and this is the lowest that a search found in this cell.", "Spin–orbit coupling changes the gap by at most a third, and on average narrows the direct gaps by under a third of the least one, so the bands are taken not to be inverted by it. Its band edges weren't searched for again with spin–orbit coupling, so its gap with that may be too wide."]}, "run_times": {"relaxation_and_ground_state": ["The learned potential PET-OMat, first guess at the structure, which DFT may not use (34 atoms): 16 s on 4 vCPUs (AMD EPYC).", "r²SCAN+U single point, 104 runs: from 10 s (34 atoms, 3×3×3 k-mesh, spin-polarised, light settings) to 8.7 min (136 atoms, 72 k-points, spin-polarised) on 16 vCPUs, summing to 86 min.", "r²SCAN+U search for the lowest filling of the orbitals, 3 runs (34 atoms, spin-polarised, light settings): from 80 s to 2.0 min (both of those: 9 k-points) on 4 vCPUs (AMD EPYC), summing to 5.2 min.", "r²SCAN+U search for the lowest filling of the orbitals (68 atoms, 4 k-points, spin-polarised, light settings): 26 s on 16 vCPUs (AMD EPYC).", "r²SCAN+U relaxation, 21 runs (spin-polarised): from 54 s (34 atoms, 98 k-points, 7 steps) to 12 min (68 atoms, 60 k-points, 15 steps) on 16 vCPUs, summing to 88 min.", "r²SCAN+U single point with band energies, 3 runs (68 atoms, spin-polarised): from 38 s (18 k-points, bands at 14 k-points) to 5.5 min (108 k-points, bands at 108 k-points) on 16 vCPUs (AMD EPYC), summing to 11 min.", "r²SCAN+U+SOC single point with band energies (68 atoms, 18 k-points, bands at 14 k-points): 4.5 min on 16 vCPUs (Intel Xeon).", "Together these used 51 vCPU-hours."]}}